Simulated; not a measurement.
{"fragment": "CH3CH2CCHCHCHCH", "formula": "C7H9", "face": "CoSi₂(110)", "about": "Part of a network of reactions for the thermal atomic layer deposition of CoSi2 on itself. The slab was cut from the crystal at rev-vdW-DF2's lattice (a = 5.349 Å), and is 7.6 Å thick, with its lowest 60% of atoms held and Co and Si outermost. In rev-vdW-DF2 its surface energy is 16% above that of the lowest face that was tried, (111), at chemical potentials midway between those of the film's equilibria with its two neighbouring solids. In rev-vdW-DF2's tests of this slab with Cl, CO and an adatom, a finer k-mesh than the energies' moved an energy of adsorption by up to 0.03 eV (1.8%), a wider cell (where the site was the same) by 0.02 eV (1.3%), and more held layers by 0.03 eV (1.8%), where the percentages are of those energies' mean size.", "method": "Plane-wave PAW DFT. rev-vdW-DF2 made the structures and vibrations, from starts that learned potentials proposed, and r²SCAN+rVV10, optB88-vdW and RPBE are single points on those structures. optB88-vdW is close kin to rev-vdW-DF2, so their agreement shows little, and RPBE has no dispersion, so it binds large fragments too weakly. A star marks what is adsorbed. Each fragment is alone in its cell on a clean face, where a film that grows is crowded and rough. Energies are electronic, with no zero-point energy unless they say so. The slab is Co30Si60, with its lowest 54 atoms held, in a cell of 1.21 nm² by 25 Å, with a dipole correction. Its k-mesh is 2×2 shifted for structures and 3×3 shifted for energies, which are extrapolated from a Gaussian smearing of 0.2 eV. Each energy had a search for lower electronic states. rev-vdW-DF2's also tested for a magnet, and the other methods have spin only where it found one. Free molecules and solids were relaxed in rev-vdW-DF2 too, in cells and meshes of their own, and each method has one cutoff for them and the slab. Atoms count as bonded within 1.22 times the sum of their covalent radii plus 0.1 Å, and hollows of different stacking aren't told apart. Wavenumbers are with the slab held still, so by the reduced mass the stretch of a bond to one of its atoms is too low, by up to about half where that atom is much the lighter.", "search": "The learned potential PET-MAD relaxed 112 starts, which were made by docking it at random sites. It then tried 96 changes to the lowest. Another learned potential relaxed 144 more starts. DFT relaxed 5 of the proposed structures.", "known_errors": ["Against 9 binding energies of H, O and small molecules on Ru, Rh and Ir, derived from measurements, the mean absolute error was 0.33 eV (29% of the mean size) in rev-vdW-DF2, 0.49 (43%) in r²SCAN+rVV10, 0.33 (29%) in optB88-vdW and 0.29 (25%) in RPBE. In rev-vdW-DF2, all of them were too strong. RPBE's error is mostly that of NH₃ and two alkanes, which it binds too weakly or not at all. In rev-vdW-DF2, 7 differences between them of over 0.2 eV (0.61 on average) were 25% off, and 100% had the right sign. So rev-vdW-DF2 missed our pass mark (0.2 eV and 25%, with differences under 50% off and 85% right in sign). Trends between faces are barely tested. No measured case had a halogen, a precursor or a large ligand, or was on Mo or a compound.", "A random 75 early fragments were searched again, about three times as hard and from another seed. In rev-vdW-DF2 that found a state over 0.1 eV lower (3% of a mean formation energy) in 6 of them, by at most 0.8 eV. The larger ones among them had had about 50 to 65 starts on PET-MAD, where later ones have 112."], "first_starts_that_became_something_else_on_PET-MAD": {"(EtCp)*": 6, "cyclo[C(CH2CH3)CH(CHCH)CH]*": 3, "CH3CH2CCHCCHCH* + H*": 2, "cyclo[CH(CHCCH2CH3)CHCH]*": 1, "others": 1}, "formation_energy_eV": {"reaction": "7 CH4(g) → CH3CH2CCHCHCHCH* + 9.5 H2(g)", "rev-vdW-DF2": 6.07, "r²SCAN+rVV10": 6.59, "optB88-vdW": 6.16, "RPBE": 8.49, "range": "2.42 eV, 35% of their mean size (0.52 eV without RPBE)", "signs": "agree"}, "in_rev-vdW-DF2": {"bonded": "C to 1 Co and 1 Si (×2); C to 1 Co (×2); C to 1 Si", "bonds_to_the_slab_Å": {"C1–Si(s)": [1.86], "C1–Co(s)": [2.07], "C3–Co(s)": [2.09], "C5–Si(s)": [1.94], "C7–Co(s)": [2.17], "C9–Si(s)": [1.89], "C9–Co(s)": [2.1]}, "own_bonds_Å": {"C1–C3": 1.41, "C3–C5": 1.52, "C5–C7": 1.51, "C7–C9": 1.42, "C9–C10": 1.51, "C10–C13": 1.53}, "bader_charge_e": -2.19, "bader_charges_e": {"C1": -0.85, "C3": -0.11, "C5": -0.53, "C7": -0.12, "C9": -0.77, "C10": 0.06, "C13": 0.02}, "work_function_eV": {"clean": 5.09, "with_it": 4.51}, "d_band_centre_of_the_bonded_atoms_when_clean_eV": -1.17, "largest_move_of_a_slab_atom_Å": 0.25, "poses_and_their_eV_above_it_on_the_structures_mesh": [["C to 1 Co and 1 Si (×2); C to 1 Co (×2); C to 1 Si", 0.0], ["C to 1 Co and 1 Si (×2); C to 1 Si; C to 1 Co", 0.02], ["C to 1 Co and 1 Si (×3); C to 1 Co; C to 1 Si", 0.02], ["C to 1 Co and 1 Si; C to 1 Co; C to 1 Si (×2)", 0.06], ["C to 1 Co and 1 Si (×4); C to 1 Co", 0.19]], "structure_Å": "C1 0.00 0.00 1.21; H2 -1.07 0.09 0.93; C3 0.48 1.16 1.86; H4 1.35 1.17 2.52; C5 -0.47 2.35 1.85; H6 -1.40 2.21 2.44; C7 0.14 3.71 2.07; H8 -0.28 4.30 2.91; C9 1.41 4.11 1.59; C10 2.25 5.01 2.46; H11 1.59 5.72 3.00; H12 2.94 5.62 1.86; C13 3.06 4.19 3.46; H14 2.40 3.58 4.11; H15 3.67 4.84 4.11; H16 3.75 3.50 2.94; Co(s) 1.27 1.03 -0.07; Si(s) 0.74 -1.33 0.14; Si(s) -0.58 2.48 -0.08; Co(s) 0.00 4.74 0.17; Si(s) 1.91 3.20 0.02"}, "run_times": ["a search for a fragment's poses with the learned potential PET-MAD (106 atoms): 1,859 s on 16 vCPUs (Intel Xeon).", "relaxations with a learned potential, and not DFT (106 atoms): 14 s on one shared H100.", "rev-vdW-DF2 relaxation of a slab, 6 runs (90 to 106 atoms): 25 to 356 s each on 16 vCPUs (AMD EPYC, Intel Xeon).", "rev-vdW-DF2 single point on a slab, with a search for lower electronic states, 4 runs (90 to 106 atoms): 59 to 1,088 s each on 16 vCPUs (AMD EPYC, Intel Xeon).", "r²SCAN+rVV10 single point on a slab, with a search for lower electronic states, 2 runs (90 to 106 atoms): 132 to 313 s each on 16 vCPUs (AMD EPYC, Intel Xeon).", "optB88-vdW single point on a slab, with a search for lower electronic states, 2 runs (90 to 106 atoms): 57 to 154 s each on 16 vCPUs (AMD EPYC, Intel Xeon).", "RPBE single point on a slab, with a search for lower electronic states, 2 runs (90 to 106 atoms): 38 to 47 s each on 16 vCPUs (AMD EPYC, Intel Xeon).", "rev-vdW-DF2 force constants of an adsorbate by finite differences in the DFT code, 3 runs (106 atoms): 401 to 1,431 s each on 16 vCPUs (AMD EPYC, Intel Xeon)."]}